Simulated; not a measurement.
{"formula": "Mg2SiSe4", "space_group": "I-42m", "property": "electric field gradients and quadrupole couplings", "method": {"name": "r²SCAN+rVV10", "program": "dft", "known_error": "In our tests on 74 crystals, 83 quadrupole couplings of various elements lay typically 10% from the measured ones, and within 25% four times in five, though small ones can be far off."}, "notes": ["The gradients are for atoms at rest. Vzz is the tensor's principal value of largest size. A coupling is the size of eQVzz/h, for the isotope's tabulated quadrupole moment Q (Stone, IAEA, INDC(NDS)-0833, 2021).", "The remaining notes are on the crystal's structure and ground state.", "The gap in r²SCAN+rVV10 is typically 20 to 30% too narrow, by our tests."], "caution": "The crystal's structure or ground state is in some doubt; see the notes after the results.", "structure": {"cell": {"a": 6.131, "c": 9.887}, "sites": [["Mg", "4d", 0, 0.5, 0.25], ["Si", "2a", 0, 0, 0], ["Se", "8i", 0.2298, 0.2298, 0.1111]], "relaxed_in": "r²SCAN+rVV10", "starting_structure": "a calculated one from the Alexandria database"}, "values": {"sites": {"Mg": {"Vzz_1e21_V_per_m2": 0.58, "asymmetry": 0.0, "Vzz_axis": "along c", "isotope": "25Mg", "quadrupole_coupling_size_MHz": 2.81, "highest_NQR_line_MHz": 0.844}, "Si": {"Vzz_1e21_V_per_m2": 0.84, "asymmetry": 0.0}, "Se": {"Vzz_1e21_V_per_m2": 25.7, "asymmetry": 0.33}}}, "ground_state": {"method": "r²SCAN+rVV10", "program": "dft", "energy_above_hull_meV_per_atom": 53, "magnetic_order": "none"}, "notes_on_the_results": {"notes": ["The remaining notes are on the crystal's structure and ground state.", "The crystal lies 53 meV per atom above another structure of this formula, one from the Materials Project in space group Pnma."]}, "run_times": {"this_property": ["r²SCAN+rVV10 single point with electric field gradients (7 atoms, 200 k-points): 11 s on 4 vCPUs (AMD EPYC)."]}}